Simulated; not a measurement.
{"material": "amorphous Mg₀.₆La₀.₄O₁.₂ on GaN", "family": "amorphous insulators on GaN and silicon carbide", "design": {"channel": "GaN", "host": "Mg", "guest": "La", "share": 0.4, "nitrogen": 0}, "what": "one cell of amorphous Mg₀.₆La₀.₄O₁.₂", "formula": "La20Mg30O60", "method": "Quenched from the melt with the learned potential PET-MAD, which also gave the vibrations, and relaxed with its cell in r²SCAN (our DFT code). The gap with vibrations is from one snapshot, so its difference from the gap at rest is noisy. A gap is at Γ. It passes over one filled level for every 20 anions, and up to as many empty ones that are spread over fewer than ten atoms. The optical permittivity is from r²SCAN in VASP.", "check_against_measurements": {"summary": "Barriers for holes were compared with 18 photoemission values from three groups, mostly of simple oxides on GaN. A change of insulator within one group's values was 0.63 eV off, against 1.03 eV for predicting no change, but among the metal oxides alone it was hardly better than predicting no change. Barriers for electrons failed the same check (1.6 eV off, no better than no change), and oxynitrides, the interface's own dipole and the other properties are unchecked.", "properties": {"barrier for holes": {"bar": "missed, with an error in a change of 0.63 eV, where 0.5 was allowed and predicting no change gives 1.03", "least_change_taken_as_resolved": "0.65 eV"}}, "failed": {"barrier for electrons": "an error in a change of 1.63 eV, against a bar of 0.50 and 1.60 for predicting no change"}}, "known_limit": "Against 12 measured cases on GaN and SiC, ten of this method's conduction edges were within about 0.8 eV, as often high as low. MgO's was about 3 eV too low, and that of an oxide of Al and Ti 1.5 eV too high. So a change in the barrier for electrons between insulators was no better than predicting none.", "caveats": ["By our own rule, a cell is partly crystallised if its cations' strongest Bragg peak is over half a perfect crystal's. Glassy ones have 0.15 to 0.4 of it, and some lie between.", "The hybrid's gaps of these glasses can miss those of real films by about 2 eV either way. Silica's is 9.9 eV against a measured 8.9 (Afanas'ev and Stesmans, 2000), and MgO's barriers on GaN are 2.3 eV for holes and 0.1 for electrons, against a measured 1.2 and 2.8 (Supardan and colleagues, 2019)."], "quench_ps": 14.7, "partly_crystallised": false, "density_g_cm3": 4.685, "optical_permittivity_zz": 3.594, "gap_ev": {"r2scan": 3.716, "hse06": 4.659, "dielectric_dependent_pbe0": 5.639, "dielectric_dependent_pbe0_with_vibrations": 5.36}, "cations": {"La": {"anions_around": 6.4, "median_bond_angstrom": 2.473}, "Mg": {"anions_around": 4.333, "median_bond_angstrom": 2.002}}, "largest_force_left_ev_angstrom": 0.049, "structure_from_learned_potential": {"lattice_angstrom": [[11.623, 0.0, 0.0], [0.0, 11.623, 0.0], [0.0, 0.0, 11.623]], "sites_fractional": [["O", 0.1002, 0.9773, 0.9253], ["La", 0.1093, 0.2103, 0.4023], ["O", 0.1456, 0.6976, 0.4038], ["O", 0.3973, 0.9239, 0.7653], ["La", 0.7608, 0.2421, 0.2672], ["O", 0.746, 0.5863, 0.5674], ["La", 0.9507, 0.9572, 0.5382], ["O", 0.2779, 0.3057, 0.9995], ["O", 0.3585, 0.7038, 0.3051], ["Mg", 0.6794, 0.6918, 0.6962], ["O", 0.3603, 0.6074, 0.6062], ["Mg", 0.6619, 0.9967, 0.2984], ["O", 0.8929, 0.5573, 0.3251], ["Mg", 0.0543, 0.4336, 0.6294], ["O", 0.0263, 0.7233, 0.983], ["O", 0.1259, 0.9143, 0.6423], ["O", 0.0127, 0.3611, 0.0755], ["Mg", 0.936, 0.9579, 0.2736], ["La", 0.4989, 0.7206, 0.1622], ["O", 0.6195, 0.8393, 0.7722], ["Mg", 0.2807, 0.3048, 0.6292], ["La", 0.0527, 0.1452, 0.7851], ["La", 0.7329, 0.7476, 0.4027], ["Mg", 0.7669, 0.386, 0.6961], ["Mg", 0.5039, 0.8563, 0.6404], ["O", 0.3447, 0.3924, 0.7602], ["O", 0.1702, 0.377, 0.5182], ["O", 0.046, 0.5965, 0.6794], ["La", 0.1998, 0.7244, 0.5974], ["Mg", 0.8808, 0.3221, 0.9828], ["O", 0.9202, 0.2415, 0.3835], ["O", 0.5762, 0.6046, 0.8051], ["Mg", 0.7945, 0.1084, 0.786], ["O", 0.5076, 0.9232, 0.0573], ["O", 0.2027, 0.8204, 0.1181], ["Mg", 0.1699, 0.4121, 0.0998], ["O", 0.0012, 0.0366, 0.1403], ["Mg", 0.4712, 0.7695, 0.4181], ["O", 0.3024, 0.0647, 0.2461], ["Mg", 0.0419, 0.8765, 0.0731], ["O", 0.2194, 0.3124, 0.2469], ["La", 0.1693, 0.1435, 0.1054], ["Mg", 0.3473, 0.1841, 0.8829], ["O", 0.0721, 0.9977, 0.3787], ["O", 0.4179, 0.71, 0.9701], ["Mg", 0.1603, 0.6596, 0.0663], ["O", 0.5991, 0.3742, 0.6532], ["Mg", 0.2122, 0.3811, 0.8651], ["Mg", 0.6781, 0.9185, 0.0405], ["O", 0.8163, 0.4225, 0.8543], ["O", 0.2439, 0.1758, 0.7504], ["O", 0.9217, 0.7591, 0.4932], ["O", 0.069, 0.3595, 0.7849], ["La", 0.5929, 0.1875, 0.5563], ["Mg", 0.8955, 0.2465, 0.5497], ["O", 0.5383, 0.02, 0.6175], ["O", 0.6745, 0.7376, 0.0349], ["O", 0.5122, 0.502, 0.1338], ["O", 0.6011, 0.144, 0.3565], ["O", 0.0313, 0.1555, 0.585], ["O", 0.5864, 0.6259, 0.3488], ["O", 0.8529, 0.887, 0.9834], ["Mg", 0.8589, 0.7337, 0.0643], ["La", 0.2304, 0.8671, 0.3129], ["Mg", 0.546, 0.0086, 0.7916], ["O", 0.5802, 0.7426, 0.5505], ["La", 0.3605, 0.5936, 0.8166], ["Mg", 0.8138, 0.4752, 0.4466], ["La", 0.4067, 0.2341, 0.3246], ["O", 0.6877, 0.0255, 0.8864], ["O", 0.8836, 0.1701, 0.9163], ["O", 0.4313, 0.4283, 0.3805], ["Mg", 0.7774, 0.8787, 0.8232], ["O", 0.8928, 0.9816, 0.7386], ["O", 0.7464, 0.3267, 0.0856], ["La", 0.2494, 0.5274, 0.3543], ["Mg", 0.566, 0.748, 0.9004], ["La", 0.5358, 0.5295, 0.5392], ["Mg", 0.5682, 0.4749, 0.2875], ["O", 0.3531, 0.8605, 0.5058], ["O", 0.7314, 0.053, 0.1416], ["O", 0.4834, 0.2153, 0.1334], ["Mg", 0.8985, 0.6474, 0.618], ["O", 0.3665, 0.2003, 0.5233], ["O", 0.542, 0.3701, 0.9381], ["O", 0.7747, 0.2078, 0.6559], ["O", 0.1914, 0.5247, 0.9561], ["O", 0.3169, 0.072, 0.9998], ["La", 0.308, 0.0242, 0.6176], ["La", 0.0285, 0.8307, 0.8118], ["La", 0.6269, 0.1926, 0.9925], ["Mg", 0.4257, 0.0504, 0.125], ["O", 0.5017, 0.1734, 0.8177], ["O", 0.8419, 0.7274, 0.7589], ["O", 0.8052, 0.9578, 0.3814], ["O", 0.8952, 0.4081, 0.5812], ["O", 0.5749, 0.8562, 0.3104], ["O", 0.9463, 0.7988, 0.211], ["La", 0.9869, 0.5413, 0.8794], ["La", 0.3048, 0.8804, 0.9377], ["O", 0.2213, 0.7414, 0.8049], ["O", 0.6841, 0.3871, 0.3781], ["La", 0.6764, 0.5139, 0.984], ["Mg", 0.5033, 0.3408, 0.7829], ["Mg", 0.4328, 0.3673, 0.0632], ["Mg", 0.8735, 0.0471, 0.0312], ["Mg", 0.9556, 0.4993, 0.1764], ["Mg", 0.9903, 0.6928, 0.3427], ["O", 0.8639, 0.5647, 0.0495], ["O", 0.1268, 0.5502, 0.1922]]}, "structure_after_r2scan": {"lattice_angstrom": [[11.656, -0.047, -0.041], [-0.047, 11.758, 0.031], [-0.041, 0.031, 11.552]], "sites_fractional": [["O", 0.1018, 0.9757, 0.9263], ["La", 0.1058, 0.2105, 0.4021], ["O", 0.146, 0.6973, 0.4046], ["O", 0.3989, 0.923, 0.7656], ["La", 0.7553, 0.2433, 0.2674], ["O", 0.7465, 0.5901, 0.5658], ["La", 0.9501, 0.9582, 0.5386], ["O", 0.2778, 0.3035, 0.9978], ["O", 0.3599, 0.7045, 0.3057], ["Mg", 0.6806, 0.6939, 0.6978], ["O", 0.3594, 0.6109, 0.6057], ["Mg", 0.6615, 0.9974, 0.3022], ["O", 0.8969, 0.5583, 0.3256], ["Mg", 0.0517, 0.4328, 0.6293], ["O", 0.0273, 0.7214, 0.9858], ["O", 0.1264, 0.9163, 0.644], ["O", 0.0111, 0.3751, 0.0645], ["Mg", 0.936, 0.9586, 0.2738], ["La", 0.5008, 0.7167, 0.1635], ["O", 0.6209, 0.8393, 0.774], ["Mg", 0.278, 0.3038, 0.6276], ["La", 0.0526, 0.1423, 0.7841], ["La", 0.7335, 0.7488, 0.4035], ["Mg", 0.7661, 0.3851, 0.695], ["Mg", 0.5055, 0.8571, 0.6414], ["O", 0.3446, 0.3919, 0.7579], ["O", 0.1672, 0.3766, 0.5166], ["O", 0.0454, 0.5947, 0.6804], ["La", 0.2004, 0.7275, 0.599], ["Mg", 0.8806, 0.3202, 0.9786], ["O", 0.9173, 0.2412, 0.3798], ["O", 0.5757, 0.6057, 0.8055], ["Mg", 0.7946, 0.1072, 0.7849], ["O", 0.5067, 0.9251, 0.0531], ["O", 0.2033, 0.8208, 0.1192], ["Mg", 0.1706, 0.4101, 0.0988], ["O", 0.0026, 0.036, 0.1399], ["Mg", 0.471, 0.7734, 0.4185], ["O", 0.3056, 0.0615, 0.2464], ["Mg", 0.0413, 0.8756, 0.0741], ["O", 0.2169, 0.306, 0.2436], ["La", 0.1733, 0.1381, 0.105], ["Mg", 0.348, 0.1842, 0.881], ["O", 0.0742, 0.9975, 0.3798], ["O", 0.4169, 0.7096, 0.9711], ["Mg", 0.1648, 0.6595, 0.0659], ["O", 0.5986, 0.3765, 0.651], ["Mg", 0.2122, 0.3796, 0.8631], ["Mg", 0.6767, 0.9186, 0.0421], ["O", 0.8149, 0.4234, 0.8534], ["O", 0.2434, 0.1743, 0.7485], ["O", 0.9233, 0.7613, 0.4956], ["O", 0.0687, 0.3559, 0.7842], ["La", 0.5893, 0.1879, 0.5588], ["Mg", 0.8917, 0.2473, 0.5475], ["O", 0.5431, 0.019, 0.6188], ["O", 0.673, 0.7389, 0.0366], ["O", 0.5109, 0.5, 0.1328], ["O", 0.5983, 0.1426, 0.3591], ["O", 0.0255, 0.1553, 0.5843], ["O", 0.59, 0.6242, 0.3473], ["O", 0.8541, 0.8867, 0.9851], ["Mg", 0.8583, 0.7344, 0.0655], ["La", 0.2305, 0.8673, 0.3139], ["Mg", 0.5469, 0.0082, 0.7935], ["O", 0.5814, 0.7455, 0.5507], ["La", 0.3587, 0.5927, 0.8186], ["Mg", 0.8128, 0.4776, 0.4453], ["La", 0.4034, 0.2346, 0.3245], ["O", 0.6892, 0.0257, 0.8877], ["O", 0.8848, 0.1689, 0.916], ["O", 0.4289, 0.4292, 0.3827], ["Mg", 0.7782, 0.8789, 0.825], ["O", 0.8926, 0.9822, 0.7394], ["O", 0.7479, 0.3244, 0.0831], ["La", 0.2483, 0.5289, 0.3576], ["Mg", 0.5653, 0.7475, 0.9012], ["La", 0.5353, 0.5337, 0.5409], ["Mg", 0.566, 0.474, 0.2888], ["O", 0.3527, 0.8619, 0.5045], ["O", 0.7304, 0.0529, 0.1426], ["O", 0.485, 0.2147, 0.1338], ["Mg", 0.899, 0.6488, 0.6195], ["O", 0.3617, 0.1981, 0.5221], ["O", 0.5427, 0.3683, 0.9368], ["O", 0.7716, 0.2083, 0.656], ["O", 0.1959, 0.5236, 0.9537], ["O", 0.3199, 0.0719, 0.998], ["La", 0.3086, 0.0231, 0.619], ["La", 0.0285, 0.8305, 0.8137], ["La", 0.6272, 0.1917, 0.9918], ["Mg", 0.428, 0.0501, 0.1257], ["O", 0.5021, 0.1732, 0.8139], ["O", 0.8425, 0.7295, 0.7598], ["O", 0.8059, 0.958, 0.3828], ["O", 0.8925, 0.407, 0.5796], ["O", 0.5773, 0.8553, 0.3079], ["O", 0.9451, 0.8003, 0.2141], ["La", 0.9888, 0.538, 0.8837], ["La", 0.3074, 0.8803, 0.9396], ["O", 0.2219, 0.7404, 0.8066], ["O", 0.6838, 0.3879, 0.3768], ["La", 0.6773, 0.5122, 0.983], ["Mg", 0.5026, 0.3411, 0.7806], ["Mg", 0.4337, 0.3651, 0.0614], ["Mg", 0.873, 0.046, 0.0318], ["Mg", 0.9574, 0.5031, 0.1753], ["Mg", 0.9899, 0.6951, 0.346], ["O", 0.8609, 0.568, 0.0507], ["O", 0.1324, 0.548, 0.1912]]}, "run_times": ["r²SCAN and HSE06 on the channel's crystal in our DFT code (4 atoms): 11 s on 16 vCPUs (Intel Xeon).", "melt, quench and vibrations of the glass with PET-MAD, 6 runs (110 atoms): 2,169 to 2,348 s each on 4 vCPUs (AMD EPYC).", "r²SCAN relaxation of the glass in our DFT code, 6 runs (110 atoms): 108 to 551 s each on 16 vCPUs (AMD EPYC).", "levels of the glass in our DFT code, once with HSE06 and twice with dielectric-dependent PBE0, 6 runs (110 atoms): 311 to 497 s each on 16 vCPUs (AMD EPYC).", "melt and quench of the insulator on the channel with PET-MAD, 10 runs (287 atoms): 1,175 to 1,809 s each on 16 vCPUs (AMD EPYC).", "r²SCAN relaxation of the stack in our DFT code, 10 runs (377 atoms): 331 to 1,487 s each on 16 vCPUs (AMD EPYC, Intel Xeon)."]}